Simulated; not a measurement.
{"formula": "La3B2N3", "space_group": "P2/m", "property": "band gap", "method": {"name": "HSE06, without phonons or spin–orbit coupling", "program": "dft", "known_error": "In our tests HSE06 closed several narrow gaps, of up to 0.3 eV, and an optical one of 0.75 eV. A zero can also be false where the real crystal has a lower symmetry."}, "notes": ["The calculation keeps the crystal's symmetry, so it could miss a gap that needs orbitals or charges to order, or atoms to pair."], "values": {"band_gap_eV": 0.0}, "structure": {"cell": {"a": 3.714, "b": 3.816, "c": 9.043, "beta": 99.44}, "sites": [["La", "1a", 0, 0, 0], ["La", "2n", 0.3864, 0.5, 0.7013], ["B", "2m", 0.1414, 0, 0.4386], ["N", "1e", 0.5, 0.5, 0], ["N", "2m", 0.1081, 0, 0.2802]], "relaxed_in": "r²SCAN", "starting_structure": "a calculated one, made by putting other elements into a structure from the Materials Project or the Crystallography Open Database and relaxing it with the learned potential PET-OMat"}, "ground_state": {"method": "r²SCAN", "program": "dft", "energy_above_hull_meV_per_atom": 30, "band_gap_eV": 0.0, "magnetic_order": "none"}, "run_times": {"this_property": ["HSE06 single point with band energies (8 atoms, 120 k-points, bands at 10 k-points): 2.6 min on 16 vCPUs (AMD EPYC)."]}}